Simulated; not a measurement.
{"material": "amorphous SiO₂/largely crystalline HfO₂ with an oxide layer of 75% Ta and 25% Be", "family": "dipole layers between amorphous silica and largely crystalline hafnia", "design": {"dopant": "Ta", "codopant": "Be", "share": 25}, "added_cations_1e14_per_cm2": {"Be": 1.81, "Ta": 5.44}, "method": "Learned potentials made this structure. NEP89 quenched the two films, and PET-MAD relaxed them, and then, with every mass set to 25 u, melted the middle of the stack at 5000 K, held it at 3200 K for 4.5 ps, cooled it to 1400 K in 9 ps and then to 100 K, and relaxed it. r²SCAN at 500 eV (PAW, Γ point, dipole correction) then relaxed it for up to 12 steps, towards 0.12 eV/Å. Atoms tagged 0 stayed where the potentials put them, and those tagged 2 moved as one body. The undoped stacks' and crystalline oxides' values were calculated beforehand in the DFT code, with the same PAW files. A threshold shift is the vacuum step of a blank, which is the same stack with a layer of HfO₂, less this stack's.", "check_against_measurements": "This method missed its check: for six elements, differences between mean shifts were 0.32 V off, where 0.25 was allowed and predicting no change gives 0.44. That supports a large change's direction, and not its size. The other quantities are unchecked. No measured shift was compared for Be.", "limits": "There is no silicon channel, gate metal or fixed charge, and the layer was put at the interface by hand. The potentials have no explicit long-range electrostatics. PET-MAD's energies favour large dipoles more than r²SCAN's do, so it probably exaggerates differences between layers. The slab's free faces can set its gap. The melt's height is fixed by an assumed volume for each oxide, which the added thickness mostly repeats.", "note": "This is one small glass. Its step scatters from glass to glass by 0.6 to 1.2 V, depending on the layer, so only the mean of many is a prediction. A state's shares are as the DFT code divides it among the atoms, and another division would give other shares.", "zero_of_the_shifts": "The blank only adds HfO₂ to HfO₂, which should shift nothing, yet its vacuum step lies 0.26 ± 0.05 V from that of the stack with no layer, for an unknown cause. So the zero of these shifts is unsure by about that much, and those from the blank were mostly more negative than the measured ones. This layer's mean shift is negative from the blank and positive from the stack with no layer, so the calculation doesn't show which way it moves a threshold.", "threshold_shift_of_all_cells_V": {"mean": -0.051, "standard_error": 0.069, "cells": 128, "mean_from_the_stack_with_no_layer": 0.214}, "r2SCAN": {"vacuum_step_hafnia_less_silica_eV": -2.582, "slab_gap_eV": 3.127, "highest_filled_state_shares": {"Si": 0.03, "O": 0.93, "Hf": 0.0, "Ta": 0.0, "Be": 0.03}, "lowest_empty_state_shares": {"Si": 0.01, "O": 0.32, "Hf": 0.04, "Ta": 0.63, "Be": 0.0}, "threshold_shift_V": 0.277, "largest_force_left_eV_per_angstrom": 0.115, "dopants": {"Be": {"effective_coordination_number": 2.46, "oxygen_bond_angstrom": 1.526, "share_of_its_oxygens_on_Si": 0.8, "share_of_its_oxygens_on_Hf": 0.0}, "Ta": {"effective_coordination_number": 5.43, "oxygen_bond_angstrom": 1.957, "share_of_its_oxygens_on_Si": 0.35, "share_of_its_oxygens_on_Hf": 0.54}}, "Si_O_Si_bridges": 40, "oxygens_on_one_Si": 16, "O_O_bonds": 0}, "structure_from_the_learned_potentials": {"cell_angstrom": [10.5, 10.5, 29.0], "elements": "Si O Si Si Si O O Si O O Si O O O O O Si O Si O O O O Si O Si Si O O O O Si O O O Si Si Si O O O Si Si Si Si O Si O O O O O O Si O O Si O O O O O O O O O Si O O Si O O Hf Hf O O O O Hf O Hf O O O O O O O Hf O O O O Hf Hf O O O Hf Hf O O Hf Hf O O O Hf O O O O O O O Hf Hf O Hf O O O O O O O O Hf O Hf O Hf Hf O O Hf O Hf O Hf O Hf Hf O Ta O O O O O Be O O O O Ta O Ta Ta O O O Ta Ta O O O O Be", "tags": "0001010000011000011101010110001101000011101101101010110000110100111010112122212111221112112122221221222122112211222122111122111212112112212211111111111111111111111111111", "positions_angstrom": [[4.517, 4.554, 6.111], [3.075, 4.313, 6.805], [4.161, 9.939, 6.128], [3.596, 9.924, 11.432], [8.043, 7.101, 6.194], [4.15, 0.282, 10.163], [4.951, 3.144, 5.455], [3.866, 0.668, 8.609], [1.1, 3.578, 8.471], [8.564, 9.489, 8.56], [5.426, 1.963, 6.472], [8.678, 8.27, 10.957], [6.259, 6.218, 15.449], [9.339, 2.092, 8.2], [1.422, 2.11, 6.364], [8.844, 5.83, 5.598], [1.598, 0.598, 6.945], [5.156, 8.93, 15.08], [9.567, 1.516, 11.617], [0.248, 9.736, 10.005], [9.036, 8.365, 6.256], [1.925, 6.389, 12.139], [6.899, 2.22, 7.037], [5.842, 5.279, 11.126], [2.257, 0.732, 8.423], [3.437, 7.018, 12.41], [9.147, 9.542, 10.127], [7.51, 6.721, 7.692], [4.508, 1.939, 7.826], [8.569, 0.456, 6.303], [10.12, 4.944, 12.235], [1.308, 0.16, 13.126], [5.689, 4.797, 7.218], [6.482, 0.488, 14.681], [2.621, 10.382, 5.909], [6.006, 6.187, 7.99], [9.541, 4.578, 6.313], [8.461, 1.982, 6.818], [0.938, 9.219, 13.791], [3.424, 8.331, 11.401], [8.597, 0.382, 10.979], [9.264, 9.726, 7.092], [0.472, 6.159, 12.848], [10.494, 9.141, 15.103], [1.624, 3.633, 6.918], [2.098, 0.118, 11.672], [7.004, 4.799, 15.183], [5.227, 0.574, 5.657], [4.473, 10.164, 12.751], [0.638, 4.596, 6.054], [8.672, 2.749, 12.232], [5.017, 7.252, 7.27], [10.44, 0.955, 12.917], [4.95, 3.55, 13.205], [9.304, 4.631, 7.947], [4.519, 5.859, 5.12], [5.155, 7.275, 5.643], [0.322, 10.137, 7.137], [3.674, 0.195, 16.3], [3.578, 4.31, 13.74], [6.736, 7.377, 5.259], [7.419, 8.202, 13.391], [4.384, 8.617, 5.222], [4.37, 9.854, 7.768], [8.577, 5.221, 14.844], [9.261, 3.946, 10.135], [8.802, 4.257, 11.608], [8.979, 3.137, 5.796], [3.544, 7.164, 14.029], [10.008, 3.449, 8.832], [0.916, 5.577, 14.385], [7.427, 5.168, 11.597], [3.716, 3.005, 22.359], [0.13, 3.832, 18.322], [8.96, 1.594, 21.874], [3.718, 1.633, 23.834], [1.969, 4.123, 22.057], [3.707, 0.25, 19.888], [0.218, 3.008, 22.355], [7.315, 0.223, 20.038], [3.692, 9.573, 18.237], [0.16, 2.773, 20.224], [5.465, 1.594, 21.873], [3.714, 6.892, 23.805], [3.458, 5.363, 16.415], [0.375, 5.571, 19.528], [3.475, 5.562, 19.497], [1.971, 9.38, 22.045], [5.316, 6.709, 19.544], [5.652, 10.256, 18.295], [7.217, 4.453, 23.878], [0.459, 2.14, 17.138], [3.713, 4.45, 23.88], [0.22, 8.263, 22.326], [5.465, 5.601, 23.443], [8.965, 4.12, 22.063], [6.969, 8.079, 19.893], [3.723, 9.689, 23.864], [8.97, 0.338, 23.451], [0.258, 9.499, 18.432], [5.465, 4.121, 22.068], [0.219, 4.453, 23.872], [7.22, 8.259, 22.33], [5.489, 1.33, 19.808], [0.216, 6.893, 23.797], [5.462, 6.848, 21.851], [2.045, 0.446, 18.094], [9.118, 6.615, 19.662], [5.474, 9.377, 22.048], [1.969, 6.852, 21.847], [1.948, 8.286, 18.233], [0.267, 8.065, 20.225], [7.214, 1.635, 23.835], [0.221, 9.69, 23.864], [0.219, 1.634, 23.825], [8.978, 1.442, 19.785], [3.721, 8.26, 22.327], [7.214, 6.893, 23.806], [3.872, 4.003, 18.121], [3.768, 8.054, 20.166], [5.804, 5.793, 9.573], [9.171, 5.524, 17.595], [8.961, 6.849, 21.848], [7.223, 9.69, 23.869], [7.144, 2.739, 20.231], [3.835, 2.736, 20.25], [0.262, 0.288, 19.925], [1.968, 5.601, 23.436], [5.436, 2.667, 18.267], [7.214, 3.007, 22.361], [2.051, 3.354, 18.711], [4.565, 7.038, 15.771], [8.966, 5.601, 23.438], [9.03, 9.738, 14.895], [9.105, 8.178, 18.43], [5.472, 0.339, 23.452], [1.973, 1.596, 21.872], [7.086, 3.952, 18.442], [8.969, 9.378, 22.046], [1.972, 0.339, 23.45], [4.672, 7.761, 17.744], [2.039, 1.631, 19.808], [1.999, 6.906, 19.76], [5.514, 5.265, 18.164], [4.576, 0.308, 14.522], [0.886, 4.812, 16.645], [7.422, 5.543, 19.73], [7.237, 8.703, 16.724], [8.913, 0.104, 18.129], [6.273, 4.124, 13.929], [8.644, 7.886, 12.41], [10.381, 7.699, 15.897], [9.897, 7.293, 13.155], [2.389, 0.677, 14.248], [4.683, 2.07, 13.772], [7.426, 9.4, 18.496], [7.078, 3.848, 16.443], [9.97, 5.879, 15.896], [1.824, 1.336, 16.177], [1.279, 2.783, 14.827], [4.812, 6.26, 11.931], [0.243, 1.855, 10.525], [2.314, 4.269, 15.144], [7.184, 9.234, 14.873], [3.134, 2.872, 16.424], [5.201, 3.806, 11.603], [0.701, 10.057, 16.267], [8.844, 2.914, 18.397], [0.947, 0.529, 10.183]]}, "structure_after_r2SCAN": {"cell_angstrom": [10.5, 10.5, 29.0], "elements": "Si O Si Si Si O O Si O O Si O O O O O Si O Si O O O O Si O Si Si O O O O Si O O O Si Si Si O O O Si Si Si Si O Si O O O O O O Si O O Si O O O O O O O O O Si O O Si O O Hf Hf O O O O Hf O Hf O O O O O O O Hf O O O O Hf Hf O O O Hf Hf O O Hf Hf O O O Hf O O O O O O O Hf Hf O Hf O O O O O O O O Hf O Hf O Hf Hf O O Hf O Hf O Hf O Hf Hf O Ta O O O O O Be O O O O Ta O Ta Ta O O O Ta Ta O O O O Be", "tags": "0001010000011000011101010110001101000011101101101010110000110100111010112122212111221112112122221221222122112211222122111122111212112112212211111111111111111111111111111", "positions_angstrom": [[4.517, 4.554, 6.111], [3.075, 4.313, 6.805], [4.161, 9.939, 6.128], [3.664, 10.172, 11.449], [8.043, 7.101, 6.194], [4.234, 0.432, 10.148], [4.951, 3.144, 5.455], [3.866, 0.668, 8.609], [1.1, 3.578, 8.471], [8.564, 9.489, 8.56], [5.426, 1.963, 6.472], [8.676, 8.449, 10.986], [6.399, 6.717, 15.381], [9.339, 2.092, 8.2], [1.422, 2.11, 6.364], [8.844, 5.83, 5.598], [1.598, 0.598, 6.945], [5.344, 9.407, 15.063], [9.623, 1.732, 11.568], [0.261, 9.88, 9.99], [9.036, 8.365, 6.256], [2.11, 6.602, 12.091], [6.899, 2.22, 7.037], [5.968, 5.529, 11.138], [2.257, 0.732, 8.423], [3.59, 7.286, 12.408], [9.162, 9.682, 10.112], [7.51, 6.721, 7.692], [4.508, 1.939, 7.826], [8.569, 0.456, 6.303], [10.247, 5.194, 12.186], [1.442, 0.545, 13.105], [5.689, 4.797, 7.218], [6.628, 0.947, 14.488], [2.621, 10.382, 5.909], [6.006, 6.187, 7.99], [9.541, 4.578, 6.313], [8.461, 1.982, 6.818], [1.067, 9.638, 13.837], [3.537, 8.587, 11.408], [8.662, 0.56, 10.976], [9.264, 9.726, 7.092], [0.626, 6.418, 12.749], [10.647, 9.715, 15.155], [1.624, 3.633, 6.918], [2.177, 0.361, 11.65], [7.177, 5.312, 15.124], [5.227, 0.574, 5.657], [4.53, 10.516, 12.748], [0.638, 4.596, 6.054], [8.754, 2.976, 12.214], [5.017, 7.252, 7.27], [10.565, 1.304, 12.861], [5.092, 3.964, 13.246], [9.304, 4.631, 7.947], [4.519, 5.859, 5.12], [5.155, 7.275, 5.643], [0.322, 10.137, 7.137], [3.834, 0.722, 16.26], [3.766, 4.791, 13.77], [6.736, 7.377, 5.259], [7.692, 8.58, 13.504], [4.384, 8.617, 5.222], [4.37, 9.854, 7.768], [8.728, 5.729, 14.742], [9.343, 4.094, 10.127], [8.915, 4.481, 11.583], [8.979, 3.137, 5.796], [3.685, 7.556, 14.016], [10.008, 3.449, 8.832], [1.07, 5.96, 14.315], [7.558, 5.419, 11.574], [3.967, 3.803, 22.293], [0.342, 4.545, 18.276], [9.21, 2.392, 21.808], [3.969, 2.431, 23.768], [2.22, 4.921, 21.991], [3.945, 1.014, 19.856], [0.468, 3.806, 22.288], [7.553, 0.972, 20.0], [3.932, 10.229, 18.25], [0.384, 3.533, 20.18], [5.715, 2.392, 21.807], [3.965, 7.69, 23.738], [3.636, 5.929, 16.435], [0.595, 6.325, 19.451], [3.741, 6.299, 19.489], [2.222, 10.177, 21.979], [5.559, 7.426, 19.469], [5.88, 10.954, 18.271], [7.467, 5.251, 23.812], [0.728, 2.756, 17.22], [3.964, 5.248, 23.813], [0.47, 9.061, 22.259], [5.715, 6.399, 23.377], [9.216, 4.918, 21.996], [7.238, 8.826, 19.87], [3.973, 10.487, 23.797], [9.22, 1.136, 23.385], [0.505, 10.208, 18.443], [5.715, 4.919, 22.001], [0.469, 5.251, 23.806], [7.47, 9.057, 22.264], [5.732, 2.05, 19.757], [0.466, 7.691, 23.731], [5.713, 7.646, 21.785], [2.284, 1.069, 18.098], [9.342, 7.362, 19.611], [5.724, 10.175, 21.982], [2.219, 7.65, 21.781], [2.181, 8.949, 18.173], [0.523, 8.83, 20.166], [7.464, 2.433, 23.769], [0.471, 10.488, 23.797], [0.469, 2.432, 23.758], [9.22, 2.174, 19.737], [3.971, 9.058, 22.261], [7.464, 7.691, 23.74], [4.117, 4.658, 18.159], [4.009, 8.821, 20.094], [5.82, 5.899, 9.577], [9.367, 6.15, 17.487], [9.211, 7.647, 21.782], [7.474, 10.488, 23.803], [7.39, 3.505, 20.18], [4.088, 3.509, 20.168], [0.508, 1.045, 19.911], [2.219, 6.399, 23.37], [5.696, 3.348, 18.215], [7.464, 3.804, 22.294], [2.265, 4.116, 18.701], [4.739, 7.566, 15.755], [9.217, 6.398, 23.372], [9.199, 10.339, 14.928], [9.349, 8.886, 18.363], [5.722, 1.136, 23.386], [2.223, 2.394, 21.806], [7.338, 4.674, 18.384], [9.22, 10.176, 21.98], [2.223, 1.137, 23.383], [4.9, 8.409, 17.706], [2.256, 2.359, 19.741], [2.237, 7.608, 19.7], [5.737, 5.949, 18.121], [4.703, 0.741, 14.47], [1.079, 5.429, 16.578], [7.653, 6.308, 19.651], [7.417, 9.353, 16.732], [9.164, 0.806, 18.114], [6.424, 4.539, 13.942], [8.796, 8.156, 12.443], [10.529, 8.254, 15.875], [10.103, 7.592, 13.076], [2.503, 1.133, 14.207], [4.761, 2.509, 13.814], [7.666, 10.123, 18.462], [7.291, 4.421, 16.418], [10.139, 6.438, 15.744], [2.016, 1.907, 16.161], [1.486, 3.283, 14.841], [4.993, 6.568, 11.951], [0.255, 2.017, 10.404], [2.522, 4.792, 15.185], [7.379, 9.756, 14.849], [3.33, 3.434, 16.466], [5.31, 4.093, 11.643], [0.869, 10.656, 16.283], [9.077, 3.606, 18.338], [0.955, 0.687, 10.019]]}, "run_times": ["melt and quench of 2 cells with the learned potential PET-MAD, 64 runs (169 atoms): 2,091 to 5,476 s each on 4 vCPUs (AMD EPYC, Intel Xeon).", "r²SCAN relaxation, 128 runs (169 atoms): 141 to 1,250 s each on 16 vCPUs (AMD EPYC, Intel Xeon).", "HSE06 single point, 4 runs (169 atoms): 439 to 1,078 s each on 16 vCPUs (AMD EPYC, Intel Xeon)."]}